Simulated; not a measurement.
{"formula": "Bi2NiPtO6", "space_group": "R3", "property": "relaxed structure and formation energy", "method": {"name": "r²SCAN+U (U = 2.4 eV on Ni)", "program": "dft", "known_error": "On oxides and halides with a U in our tests, it missed measured formation enthalpies by 0.03 eV per atom and volumes by 1% on average. Its competing phases and elements may have used any of our builds. Put on one zero, their energies agreed within 0.13 meV per atom in nine of ten, but about one magnetic run in fifty ended in another state."}, "notes": ["A learned potential took the relaxation's first steps, and DFT finished it. No distortion of lower symmetry was looked for, except any that an order of spins or orbitals brings, so the crystal may be unstable against one.", "The values with spin–orbit coupling rest on a further run, with no atom moved and the spins started along c. All the others leave it out. In our tests on four compounds of Pb, formation energies lay 0.12 eV per atom below measured enthalpies on average without the coupling, and 0.03 below with it.", "The hull is built from a list of measured and predicted phases of these elements, in the same method. Most of those were relaxed by a learned potential and then loosely by DFT, which in a few left the potential's cell as it was.", "The energies of the metals with a U, and of O₂, F₂ and Cl₂, each have a shift that is fitted to measured formation enthalpies.", "A label such as Bi1 counts that element's sites, in the structure's order.", "The formation energy is relative to rhombohedral Bi, Ni's fitted energy, fcc Pt and O₂'s fitted energy.", "Our list of phases has no other structure of this formula, so none was compared.", "Its gap is called direct or indirect in the zone of the magnetic cell, which is twice as large as the crystal's primitive cell and folds its bands.", "In our tests on oxides of divalent Mn or Ni, the gap in r²SCAN with a U was mostly too narrow, by up to 1.8 eV.", "r²SCAN+U can choose the wrong magnetic order, or give one to a crystal that really has none."], "values": {"formation_energy_eV_per_atom": -1.136, "energy_above_hull_meV_per_atom": 49, "band_gap_eV": 1.57, "gap_is_direct": true, "least_direct_gap_eV": 1.57, "density_g_per_cm3": 10.15, "volume_Å3_per_atom": 12.55, "magnetic_order": "antiferromagnetic", "kind_of_order_is_decided_in_this_method": true, "net_moment_μB_per_formula_unit": 0.0, "formation_energy_with_spin_orbit_eV_per_atom": -1.054, "band_gap_with_spin_orbit_eV": 1.49, "dimensions_of_bonding": 3, "is_polar": true, "nearest_neighbours_Å": {"Pt–O": 2.01, "Ni–O": 2.04, "Bi–O": 2.33}, "neighbours": {"Bi1": "6 O (3 at 2.33 and 3 at 2.44 Å)", "Bi2": "6 O (3 at 2.37 and 3 at 2.43 Å)", "Ni": "6 O (3 at 2.04 and 3 at 2.11 Å) [NiO₆ octahedron, angles 82 to 102°]", "Pt": "6 O (3 at 2.01 and 3 at 2.04 Å) [PtO₆ octahedron, angles 84 to 99°]", "O1": "1 Pt at 2.04 Å, 1 Ni at 2.11 Å and 2 Bi at 2.33 and 2.43 Å", "O2": "1 Pt at 2.01 Å, 1 Ni at 2.04 Å (Pt–O–Ni 151°) and 2 Bi at 2.37 and 2.44 Å"}, "shortest_distances_of_other_pairs_Å": {"Bi–Pt": 3.05, "Bi–Ni": 3.08, "Ni–Pt": 3.92, "Bi–Bi": 3.94}, "lowest_mixture_of_other_formulas": [{"formula": "Bi3Pt3O11", "space_group": "Pn-3", "share_of_atoms": 0.464, "formation_energy_eV_per_atom": -1.087, "structure_is_from": "the Materials Project"}, {"formula": "Bi2O3", "space_group": "P2_1/c", "share_of_atoms": 0.273, "formation_energy_eV_per_atom": -1.373, "structure_is_from": "the Materials Project"}, {"formula": "NiO", "space_group": "Fm-3m", "share_of_atoms": 0.2, "formation_energy_eV_per_atom": -1.234, "structure_is_from": "the Materials Project"}, {"formula": "BiPt2O4", "space_group": "I4_1/a", "share_of_atoms": 0.064, "formation_energy_eV_per_atom": -0.948, "structure_is_from": "our own calculations"}], "energy_above_that_mixture_meV_per_atom": 49}, "structure": {"cell": {"a": 5.645, "c": 13.647}, "sites": [["Bi", "3a", 0, 0, 0], ["Bi", "3a", 0, 0, 0.4953], ["Ni", "3a", 0, 0, 0.2259], ["Pt", "3a", 0, 0, 0.7185], ["O", "9b", 0.097, 0.3536, 0.791], ["O", "9b", 0.0997, 0.7386, 0.2922]], "relaxed_in": "r²SCAN+U (U = 2.4 eV on Ni)", "before_relaxation": {"source": "a calculated one from the Alexandria database", "space_group": "R3", "cell": {"a": 5.694, "c": 13.868}, "sites": [["Bi", "3a", 0, 0, 0], ["Bi", "3a", 0, 0, 0.4955], ["Ni", "3a", 0, 0, 0.2252], ["Pt", "3a", 0, 0, 0.7175], ["O", "9b", 0.0926, 0.3526, 0.7903], ["O", "9b", 0.0946, 0.7342, 0.2913]]}}, "notes_on_the_results": {"notes": ["Through its 6 O, Bi1 shares a face with 1 Ni, edges with 3 Pt, and corners with 6 Bi (Bi–O–Bi 112 to 113°) and 3 Ni. Through its 6 O, Bi2 shares a face with 1 Pt, edges with 3 Ni, and corners with 6 Bi (Bi–O–Bi 112 to 113°) and 3 Pt. Through its 6 O, Ni shares a face with 1 Bi, edges with 3 Bi, and corners with 3 Bi and 6 Pt. Through its 6 O, Pt shares a face with 1 Bi, edges with 3 Bi, and corners with 3 Bi and 6 Ni.", "Occupations of the d shells' natural orbitals, out of 1 for each spin, with U = 2.4 eV on Ni: Ni, majority 1.00 × 3, 0.99 × 2 and minority 0.99 × 3, 0.15 × 2."]}, "run_times": {"relaxation_and_ground_state": ["The learned potential PET-OMat, first guess at the structure, which DFT may not use (10 atoms): 11 s on 4 vCPUs (AMD EPYC).", "r²SCAN+U single point, 4 runs: from 8 s (10 atoms, 4×4×4 k-mesh, light settings) to 19 s (20 atoms, 32 k-points, spin-polarised, light settings) on 4 vCPUs, summing to 49 s.", "r²SCAN+U single point, 5 runs (spin-polarised): from 11 s (20 atoms, 32 k-points, light settings) to 38 s (20 atoms, 200 k-points) on 16 vCPUs (AMD EPYC), summing to 86 s.", "r²SCAN+U relaxation (10 atoms, 4×4×4 k-mesh, spin-polarised, 6 steps): 24 s on 4 vCPUs (Intel Xeon).", "r²SCAN+U single point with band energies, 3 runs (20 atoms, spin-polarised): from 12 s (24 k-points, bands at 10 k-points) to 76 s (200 k-points, bands at 154 k-points) on 16 vCPUs (AMD EPYC), summing to 2.1 min.", "r²SCAN+U+SOC single point with band energies (20 atoms, 24 k-points, bands at 10 k-points): 26 s on 16 vCPUs (AMD EPYC).", "Together these used 69 vCPU-minutes."]}}